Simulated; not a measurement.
{"formula": "AgAuZn4", "space_group": "C2/m", "property": "Bader charges", "method": {"name": "r²SCAN, with Bader's analysis of the density", "program": "our DFT code", "known_error": "In our tests on over 100 crystals, our DFT code's and VASP's mean charges of an element differed by 0.01 e in the median, and by about 0.3 e at most, in perchlorates, where our DFT code's match a calculation with all the electrons."}, "notes": ["Sites are numbered by element in the order of the structure's list, and are given only where an element's atoms differ by 0.05 e or more.", "A Bader charge is not an oxidation state: in a salt it's usually smaller, and in an alloy it also counts how the atoms share the space.", "Our own script averages the atoms' charges, and gives any maximum of the density on a bond between two like atoms of a non-metal or metalloid to those atoms.", "Electrons between the atoms, as in an electride, count as an atom's unless the density has a maximum there.", "The values leave out spin–orbit coupling."], "values": {"mean_charges_e": {"Ag": -0.27, "Au": -0.85, "Zn": 0.28}, "charges_of_unlike_sites_e": {"Zn1": 0.24, "Zn2": 0.32}, "mean_basin_volumes_Å3": {"Ag": 17.4, "Au": 20.9, "Zn": 13.0}}, "structure": {"cell": {"a": 4.561, "b": 8.645, "c": 4.591, "beta": 94.33}, "sites": [["Ag", "2a", 0, 0, 0], ["Au", "2d", 0, 0.5, 0.5], ["Zn", "4g", 0, 0.329, 0], ["Zn", "4h", 0, 0.1709, 0.5]], "relaxed_in": "r²SCAN", "starting_structure": "a calculated one from the Alexandria database"}, "ground_state": {"method": "r²SCAN", "program": "our DFT code", "energy_above_hull_meV_per_atom": 40, "magnetic_order": "none"}, "notes_on_the_results": {"notes": ["The remaining notes are on the crystal's structure and ground state.", "The crystal's relaxation began in space group P-1 with 6 atoms in the primitive cell, and ended within 0.03 Å of the higher symmetry of space group C2/m."]}, "run_times": {"this_property": ["Our DFT code, r²SCAN single point with Bader charges (6 atoms, 1,080 k-points): 17 s on 16 vCPUs (AMD EPYC)."]}}